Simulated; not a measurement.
{"material": "AlN with Li on 4.17% of the cation sites and Ta on 4.17% of the cation sites, stress-free", "wanted": "its permittivity, stiffness and piezoelectric constants", "series": ["AlN with 2 Li on cation sites and 2 X on cation sites, in a cell of 48 formula units, stress-free: the element X changes", "AlN with n Li on cation sites and n Ta on cation sites, in a cell of 48 formula units, stress-free: the number n changes"], "method": "Plane-wave PAW DFT in our DFT code, at 0 K, in a neutral periodic cell of 48 formula units, Al44Li2Ta2N48, with a smooth cutoff centred at 570 eV (510 in HSE06). Structures were searched with the learned potential PET-MAD, and relaxed on the forces of r²SCAN+rVV10. The cations are in one fixed quasi-random arrangement. The cell's a and c are relaxed, and it keeps its hexagonal shape. Values in r²SCAN, PBEsol, LDA and HSE06 are each relaxed again in that functional, on its own lattice. Gaps are between the last filled and the first empty level on four k-points that include Γ, after a search for lower electronic states. Optical permittivities and Born charges are by perturbation theory, on k-points that our DFT code refines. The ions' harmonic response, the stiffness and the Berry phases are by finite differences on the k-point (¼, ¼, ¼), and in HSE06 on those four points.", "definitions": "Permittivities are relative and at fixed strain, stiffnesses are at fixed field, and piezoelectric constants are the proper ones. All are those of one domain, with no part from moving walls, hopping defects or a change of phase. Axis 3 is c, from a cation to the anion that it bonds along c, and the tensors are averaged about it. d33f = e33/C33 and e31f = e31 − e33·C13/C33 are a clamped film's, kt² = e33²/(e33² + ε₀·ε33·C33), and the sound speed is the longitudinal one at open circuit. The effective polar frequency is that at which one vibration with all the Born charges' strength would give the ions' part of the permittivity. The shifts are means along axis 3, for a field or a strain along it, and linearity is tested only there. Coordinations are Hoppe's effective ones.", "known_errors": ["Mean errors of r²SCAN+rVV10 against measurements at room temperature, with marks that were set beforehand: undoped wurtzites' stiffness, 5% on 15 values (mark 10%); undoped wurtzites' piezoelectric constants, 17% on 6 values (mark 20%); undoped wurtzites' static permittivity, 8% on 5 values (mark 15%); AlScN's stiffness, 5% on 14 values (mark 10%) and 8% on 6 changes with doping (mark 50%); AlScN's piezoelectric constants e, 10% on 11 values (mark 20%) and 22% on 2 changes with doping (mark 50%); AlScN's piezoelectric constants d, 13% on 7 values (mark 30%); d33 in wurtzite alloys other than AlScN, 57% on 4 values (mark 30%), which misses; their gain in d33, 37% on 6 changes with doping (mark 50%); AlN alloys' coupling, 36% on 7 values (mark 30%) and 65% on 2 changes with doping (mark 50%), which misses; AlN alloys' sound speed, 6% on 5 values (mark 7%) and 20% on 3 changes with doping (mark 50%); AlN alloys' static permittivity, 19% on 8 values (mark 20%); wurtzites' optical permittivity, 12% on 11 values (mark 10%) and 37% on 5 changes with doping (mark 50%), which misses.", "For AlN and its alloys alone, the sizes were off by these amounts: static permittivity −35 to +15% (9 values); constants e −13 to +24% (14 values); constants d −22 to +28% (9 values); coupling −4 to +94% (7 values); stiffness −16 to +14% (19 values); optical permittivity −6 to −3% (3 values).", "Most alloys' measured values are films' or resonators', and laboratories differ by up to about half, so that error may not all be the method's. Strained films, GaN's piezoelectric constants and hosts other than AlN, GaN and ZnO weren't checked against measurements.", "Against denser k-meshes, in three alloys, the semilocal permittivities, stiffnesses and e33 moved by 0.2% at most, and the shears' e by under 2%.", "In 8 polar cells VASP, along our DFT code's patterns of shifts, differed on average by 12.6% in the ions' part of ε33, 1.2% in e33 and 0.3% in C33.", "In 12 nitride alloys, the standard deviation between two or three quasi-random arrangements was 0 to 8% in e33, 1 to 12% in d33f and 0 to 5% in ε33."], "phases": {"wurtzite": {"static_permittivity_33": {"r²SCAN+rVV10": 10.29, "r²SCAN": 10.3, "PBEsol": 11.08, "LDA": 10.81, "HSE06": 10.31}, "static_permittivity_11": {"r²SCAN+rVV10": 8.2, "r²SCAN": 8.22, "PBEsol": 8.75, "LDA": 8.55, "HSE06": 8.17}, "optical_permittivity_33": {"r²SCAN+rVV10": 4.64, "r²SCAN": 4.62, "PBEsol": 5.07, "LDA": 4.98, "HSE06": 4.52}, "optical_permittivity_11": {"r²SCAN+rVV10": 4.38, "r²SCAN": 4.37, "PBEsol": 4.76, "LDA": 4.68, "HSE06": 4.29}, "e33_C_per_m2": {"r²SCAN+rVV10": 1.76, "r²SCAN": 1.7, "PBEsol": 1.86, "LDA": 1.94, "HSE06": 1.78}, "e31_C_per_m2": {"r²SCAN+rVV10": -0.61, "r²SCAN": -0.59, "PBEsol": -0.65, "LDA": -0.69, "HSE06": -0.61}, "e15_C_per_m2": {"r²SCAN+rVV10": -0.29, "r²SCAN": -0.28, "PBEsol": -0.32, "LDA": -0.34, "HSE06": -0.29}, "d33_pm_per_V": {"r²SCAN+rVV10": 7.2, "r²SCAN": 6.9, "PBEsol": 8.6, "LDA": 8.7, "HSE06": 7.4}, "d31_pm_per_V": {"r²SCAN+rVV10": -2.8, "r²SCAN": -2.6, "PBEsol": -3.3, "LDA": -3.4, "HSE06": -2.8}, "d15_pm_per_V": {"r²SCAN+rVV10": -2.6, "r²SCAN": -2.4, "PBEsol": -3.1, "LDA": -3.1, "HSE06": -2.6}, "d33f_pm_per_V": {"r²SCAN+rVV10": 5.36, "r²SCAN": 5.17, "PBEsol": 6.2, "LDA": 6.21, "HSE06": 5.5}, "e31f_C_per_m2": {"r²SCAN+rVV10": -1.2, "r²SCAN": -1.14, "PBEsol": -1.33, "LDA": -1.4, "HSE06": -1.22}, "thickness_coupling_kt2_percent": {"r²SCAN+rVV10": 9.4, "r²SCAN": 8.8, "PBEsol": 10.5, "LDA": 11.2, "HSE06": 9.7}, "C33_GPa": {"r²SCAN+rVV10": 328, "r²SCAN": 329, "PBEsol": 300, "LDA": 312, "HSE06": 324}, "C11_GPa": {"r²SCAN+rVV10": 373, "r²SCAN": 372, "PBEsol": 346, "LDA": 362, "HSE06": 373}, "C12_GPa": {"r²SCAN+rVV10": 137, "r²SCAN": 134, "PBEsol": 132, "LDA": 140, "HSE06": 137}, "C13_GPa": {"r²SCAN+rVV10": 110, "r²SCAN": 107, "PBEsol": 109, "LDA": 115, "HSE06": 111}, "C44_GPa": {"r²SCAN+rVV10": 113, "r²SCAN": 114, "PBEsol": 103, "LDA": 107, "HSE06": 114}, "sound_speed_along_c_km_per_s": {"r²SCAN+rVV10": 9.94, "r²SCAN": 9.93, "PBEsol": 9.59, "LDA": 9.71, "HSE06": 9.89}, "gap_eV": {"r²SCAN+rVV10": 2.83, "r²SCAN": 2.84, "PBEsol": 2.45, "LDA": 2.42, "HSE06": 3.78}, "lattice_constants_A": {"r²SCAN+rVV10": [3.128, 4.975], "r²SCAN": [3.132, 4.983], "PBEsol": [3.138, 4.982], "LDA": [3.113, 4.941], "HSE06": [3.13, 4.97]}, "what_explains_them_in_r²SCAN+rVV10": {"c_over_a": 1.59, "mean_u": 0.3836, "least_and_most_buckling_of_a_column_A": [0.48, 0.62], "volume_per_cation_site_A3": 21.08, "density_g_per_cm3": 3.668, "by_element": {"Al": {"coordination": 3.9, "bond_A": 1.888, "bader_charge_e": 2.5, "born_charge_11_33_e": [2.56, 2.73], "shift_against_N_pm_per_MV_per_cm": 0.24, "shift_against_N_pm_per_percent_of_strain": 1.0}, "Li": {"coordination": 3.9, "bond_A": 2.044, "bader_charge_e": 0.87, "born_charge_11_33_e": [0.91, 0.98], "shift_against_N_pm_per_MV_per_cm": 0.21, "shift_against_N_pm_per_percent_of_strain": 0.74}, "Ta": {"coordination": 4.0, "bond_A": 1.941, "bader_charge_e": 2.53, "born_charge_11_33_e": [3.65, 4.34], "shift_against_N_pm_per_MV_per_cm": 0.28, "shift_against_N_pm_per_percent_of_strain": 2.0}, "N": {"coordination": 3.9, "bond_A": 1.896, "bader_charge_e": -2.43, "born_charge_11_33_e": [-2.54, -2.73]}}, "largest_shear_stress_that_the_held_shape_leaves_GPa": 0.3, "effective_polar_frequency_11_33_per_cm": [654, 576], "ions'_part_of_the_permittivity_33": {"linear": 5.65, "between fields of ±1 MV/cm": 5.64}, "with_the_ions_clamped": {"e33_C_per_m2": -0.45, "C33_GPa": 453}, "ions'_part_of_e33_C_per_m2": {"linear": 2.21, "between strains of ±0.5%": 2.21}}}}, "changes": {"from": "AlN, stress-free", "the wurtzite phase's static permittivity along c": {"r²SCAN+rVV10": 1.14, "r²SCAN": 1.13, "PBEsol": 1.29, "LDA": 1.28, "HSE06": 1.16, "methods_agree_on_the_sign": "yes"}, "the wurtzite phase's e33, in C/m²": {"r²SCAN+rVV10": 0.25, "r²SCAN": 0.24, "PBEsol": 0.27, "LDA": 0.3, "HSE06": 0.25, "methods_agree_on_the_sign": "yes"}, "the wurtzite phase's d33 with its plane clamped, in pm/V": {"r²SCAN+rVV10": 1.44, "r²SCAN": 1.36, "PBEsol": 1.72, "LDA": 1.78, "HSE06": 1.48, "methods_agree_on_the_sign": "yes"}, "the wurtzite phase's thickness coupling kt², in %": {"r²SCAN+rVV10": 2.6, "r²SCAN": 2.4, "PBEsol": 2.9, "LDA": 3.3, "HSE06": 2.6, "methods_agree_on_the_sign": "yes"}, "the wurtzite phase's C33, in GPa": {"r²SCAN+rVV10": -56, "r²SCAN": -55, "PBEsol": -54, "LDA": -59, "HSE06": -57, "methods_agree_on_the_sign": "yes"}}, "r²SCAN+rVV10_structure_of_the_wurtzite_phase": {"cell_A": [[9.385, 0.0, 0.0], [0.0, 10.837, 0.0], [0.0, 0.0, 9.95]], "fractional_positions": {"Al": "0.0007 0.0011 0.9996; 0.1675 0.2489 0.9984; 0.0010 0.1663 0.2499; 0.1627 0.4133 0.2450; 0.0032 0.9993 0.5005; 0.1672 0.2420 0.5019; 0.0001 0.1665 0.7499; 0.1641 0.4138 0.7529; 0.9992 0.4998 0.9991; 0.1650 0.7515 0.9990; 0.0060 0.6656 0.2533; 0.1669 0.9192 0.2535; 0.9934 0.4999 0.5054; 0.1616 0.7574 0.5033; 0.0003 0.6659 0.7504; 0.1681 0.9195 0.7499; 0.3323 0.0012 0.9948; 0.4995 0.2498 0.9969; 0.3326 0.1663 0.2521; 0.4989 0.4089 0.2390; 0.5000 0.2407 0.5045; 0.3367 0.1642 0.7478; 0.3344 0.4988 0.0009; 0.4976 0.7523 0.9919; 0.3267 0.6687 0.2464; 0.4974 0.9256 0.2543; 0.4991 0.7598 0.5060; 0.3315 0.6701 0.7518; 0.4978 0.9213 0.7492; 0.6668 0.0009 0.9990; 0.8331 0.2484 0.9988; 0.6670 0.1654 0.2500; 0.8386 0.4111 0.2516; 0.6657 0.9994 0.5014; 0.8333 0.2467 0.5016; 0.6639 0.1672 0.7489; 0.8318 0.4156 0.7508; 0.6654 0.4965 0.9897; 0.8365 0.7530 0.9929; 0.8358 0.9248 0.2534; 0.6726 0.4944 0.5099; 0.8383 0.7548 0.5051; 0.6680 0.6658 0.7509; 0.8341 0.9196 0.7501", "Li": "0.3325 0.0019 0.5018; 0.5047 0.4118 0.7547", "Ta": "0.3335 0.4969 0.4955; 0.6668 0.6683 0.2462", "N": "0.0002 0.0016 0.1898; 0.1649 0.2502 0.1889; 0.9991 0.1661 0.4406; 0.1573 0.4156 0.4390; 0.9998 0.0009 0.6919; 0.1660 0.2505 0.6919; 0.0001 0.1671 0.9409; 0.1667 0.4178 0.9434; 0.9987 0.5010 0.1914; 0.1653 0.7503 0.1900; 0.9984 0.6643 0.4434; 0.1550 0.9117 0.4370; 0.0004 0.4990 0.6941; 0.1650 0.7504 0.6929; 0.9997 0.6661 0.9418; 0.1639 0.9155 0.9431; 0.3319 0.0004 0.1886; 0.5015 0.2450 0.1897; 0.3327 0.1825 0.4354; 0.5101 0.4157 0.4361; 0.3319 0.9985 0.7067; 0.5006 0.2402 0.6885; 0.3326 0.1683 0.9421; 0.4985 0.4173 0.9613; 0.3311 0.5008 0.1998; 0.4938 0.7514 0.1880; 0.3337 0.6714 0.4399; 0.5132 0.9116 0.4364; 0.3205 0.5066 0.6842; 0.5004 0.7494 0.6944; 0.3319 0.6662 0.9426; 0.5019 0.9165 0.9427; 0.6680 0.9991 0.1898; 0.8339 0.2490 0.1906; 0.6693 0.1652 0.4397; 0.8340 0.4143 0.4408; 0.6686 0.9987 0.6923; 0.8339 0.2497 0.6918; 0.6676 0.1662 0.9411; 0.8344 0.4158 0.9426; 0.6705 0.4973 0.1913; 0.8394 0.7534 0.1905; 0.6676 0.6650 0.4414; 0.8341 0.9171 0.4423; 0.6785 0.5066 0.6920; 0.8343 0.7520 0.6941; 0.6676 0.6677 0.9477; 0.8341 0.9177 0.9417"}}, "run_times": ["one phase's search with PET-MAD, and its r²SCAN+rVV10 relaxations in our DFT code, 2 runs (96 atoms): 160 to 205 s each on 8 vCPUs (AMD EPYC, Intel Xeon).", "r²SCAN+rVV10 relaxations and responses to fields and strains, for 1 phase, in our DFT code (96 atoms): 1,327 s on 16 vCPUs (Intel Xeon).", "the phases relaxed again in r²SCAN, in our DFT code, with steps from PET-MAD (96 atoms): 94 s on 8 vCPUs (Intel Xeon).", "r²SCAN relaxations and responses to fields and strains, for 1 phase, in our DFT code (96 atoms): 398 s on 16 vCPUs (AMD EPYC).", "the phases relaxed again in PBEsol, in our DFT code, with steps from PET-MAD (96 atoms): 50 s on 8 vCPUs (Intel Xeon).", "PBEsol relaxations and responses to fields and strains, for 1 phase, in our DFT code (96 atoms): 499 s on 16 vCPUs (Intel Xeon).", "the phases relaxed again in LDA, in our DFT code, with steps from PET-MAD (96 atoms): 130 s on 8 vCPUs (Intel Xeon).", "LDA relaxations and responses to fields and strains, for 1 phase, in our DFT code (96 atoms): 230 s on 16 vCPUs (AMD EPYC).", "HSE06 relaxations and responses to fields and strains, for 1 phase, in our DFT code (96 atoms): 6,818 s on 16 vCPUs (Intel Xeon)."]}